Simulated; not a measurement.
{"layers_of": "H", "formula": "H", "series": "Only the coverage changes.", "face": "NiAl(110)", "about": "Part of a network of reactions for the thermal atomic layer deposition of NiAl on itself. The slab was cut from the crystal at rev-vdW-DF2's lattice (a = 2.881 Å), and is 6.2 Å thick, with its lowest 50% of atoms held and Al and Ni outermost. In rev-vdW-DF2 it had the lowest surface energy of 8 endings of 5 low-index faces that aren't polar, each in its smallest cell, at chemical potentials midway between those of the film's equilibria with its two neighbouring solids. In rev-vdW-DF2's tests of this slab with Cl, CO and an adatom, a finer k-mesh than the energies' moved an energy of adsorption by up to 0.02 eV (1.2%), a wider cell (where the site was the same) by 0.01 eV (1.1%), and more held layers by 0.04 eV (2.9%), where the percentages are of those energies' mean size.", "method": "Plane-wave PAW DFT in our DFT code. rev-vdW-DF2 made the structures and vibrations, from starts that learned potentials proposed, and r²SCAN+rVV10, optB88-vdW and RPBE are single points on those structures. optB88-vdW is close kin to rev-vdW-DF2, so their agreement shows little. RPBE has no dispersion, so it binds large fragments too weakly, to the slab and to each other. A star marks what is adsorbed. Energies are electronic, with no zero-point energy unless they say so. PET-MAD ran with D3 dispersion. The slab is Al32Ni32, with its lowest 32 atoms held, in a cell of 0.94 nm² by 22.5 Å, with a dipole correction. Its k-mesh is 2×2 shifted for structures and 3×3 for energies, which are extrapolated from a Gaussian smearing of 0.2 eV. Each energy had a search for lower electronic states. rev-vdW-DF2's also tested for a magnet, and the other methods have spin only where it found one. Each layer is the lowest that was found with every copy whole and touching the slab, and with no atom of the slab over about 1.8 Å from its site. It has to repeat with the cell, so an order that doesn't fit is missed. Copies may not come within bonding distance, of about 1.25 single bonds, except by metal, Si or B atoms, or as bare P. Nothing here tests a layer against breaking up, or against a compound of the film.", "known_errors": ["Against 9 binding energies of H, O and small molecules on Ru, Rh and Ir, derived from measurements, the mean absolute error was 0.33 eV (29% of the mean size) in rev-vdW-DF2, 0.49 (43%) in r²SCAN+rVV10, 0.33 (29%) in optB88-vdW and 0.29 (25%) in RPBE. In rev-vdW-DF2, all of them were too strong. RPBE's error is mostly that of NH₃ and two alkanes, which it binds too weakly or not at all. In rev-vdW-DF2, 7 differences between them of over 0.2 eV (0.61 on average) were 25% off, and 100% had the right sign. So rev-vdW-DF2 missed our pass mark (0.2 eV and 25%, with differences under 50% off and 85% right in sign). Trends between faces are barely tested. No measured case had a halogen, a precursor or a large ligand, or was on Mo or a compound.", "Against the 7 densest layers seen in vacuum on Ru and Rh, the mean absolute error was 0.10 of a layer (17% of the mean size) in rev-vdW-DF2, 0.14 (23%) in r²SCAN+rVV10, 0.10 (17%) in optB88-vdW and 0.08 (14%) in RPBE. Ours end where one more molecule binds by under 30 kT, partly at assumed temperatures, and Cl's and Br's were 56% and 31% too dense in rev-vdW-DF2, though slow sticking may limit the measured ones. Against 2 measured falls of binding with coverage on Ru, the mean absolute error was 0.18 eV (41% of the mean size) in rev-vdW-DF2, 0.15 (34%) in r²SCAN+rVV10, 0.18 (40%) in optB88-vdW and 0.07 (16%) in RPBE. So rev-vdW-DF2 met our pass mark (20% in the layers, and 0.2 eV and 50% in the falls). No measured case was of a large ligand, or on Mo or a compound.", "For 42 random fragments and faces, a search twice as long from another seed differed by 0.010 eV a copy on average over 216 counts (4% of their mean change with coverage), and 0.24 at worst, where no atom of the slab had moved by over 0.8 Å. Where one had, it was 0.037 eV a copy on average over 69 counts (11% of their mean change with coverage), and 0.23 at worst.", "In 54 random cases with no spin in the narrower cells, VASP's r²SCAN+rVV10 gave the changes in a copy's mean energy with coverage within 0.011 eV of this program's on average (2.4% of their mean size), and 0.05 eV at worst."], "search": "At each count the learned potential PET-MAD began 64 to 96 relaxations, of ordered and random arrangements and of changes to the lowest. Another learned potential also ranked the lowest, with short anneals. DFT relaxed up to 4 of each count, and a lower one may exist.", "reaction": "½ H2(g) → H*", "how_to_read": "A further copy's energy is the mean for those added since the row before. Structures have z from the clean slab's highest atom. Only the last listed copy vibrates, with everything else still, and it needn't be a typical one.", "clean_face_in_rev-vdW-DF2": {"sides_Å": [[9.98, 0.0], [-3.33, 9.41]], "repeats_of_its_smallest_cell": 8, "work_function_eV": 4.89, "highest_atoms_Å": "Al 5.82 4.70 -2.10; Al 0.83 4.70 -2.10; Al 4.16 2.35 -2.10; Al 7.48 0.00 -2.10; Al 9.15 2.35 -2.10; Al 2.49 0.00 -2.10; Al 2.49 7.06 -2.10; Al 7.48 7.06 -2.10; Ni 4.99 7.06 -2.13; Ni 0.00 7.06 -2.13; Ni 3.33 4.70 -2.13; Ni 6.65 2.35 -2.13; Ni 8.32 4.70 -2.13; Ni 1.66 2.35 -2.13; Ni 4.99 0.00 -2.13; Ni 9.98 0.00 -2.13; Al 4.16 5.88 0.00; Al -0.83 5.88 0.00; Al 2.49 3.53 0.00; Al 5.82 1.18 0.00; Al 7.48 3.53 0.00; Al 0.83 1.18 0.00; Al 0.83 8.23 0.00; Al 5.82 8.23 0.00; Ni 6.65 5.88 -0.18; Ni 1.66 5.88 -0.18; Ni 4.99 3.53 -0.18; Ni 8.32 1.18 -0.18; Ni 0.00 3.53 -0.18; Ni 3.33 1.18 -0.18; Ni 3.33 8.23 -0.18; Ni -1.66 8.23 -0.18"}, "layers": [{"copies": 1, "per_nm²": 1.1, "each_further_copy_eV": {"rev-vdW-DF2": -0.31, "r²SCAN+rVV10": -0.45, "optB88-vdW": -0.25, "RPBE": -0.18, "range": "0.27 eV, 91% of their mean size (0.20 eV without RPBE)", "signs": "agree"}, "in_rev-vdW-DF2": {"copies_by_their_bonds": {"H to 1 Al and 2 Ni": 1}, "bonds_to_the_slab_Å": {"H–Al": "2.01", "H–Ni": "1.69"}, "mean_bader_charge_e": -0.42, "work_function_eV": 4.85, "largest_move_of_a_slab_atom_Å": 0.09, "the_last_copy's_wavenumbers_cm-1": "436 1031 1069", "structure_Å": "H 4.39 9.24 0.81"}}, {"copies": 4, "per_nm²": 4.3, "each_further_copy_eV": {"rev-vdW-DF2": -0.31, "r²SCAN+rVV10": -0.45, "optB88-vdW": -0.25, "RPBE": -0.19, "range": "0.26 eV, 87% of their mean size (0.20 eV without RPBE)", "signs": "agree"}, "mean_of_all_copies_eV": {"rev-vdW-DF2": -0.31, "r²SCAN+rVV10": -0.45, "optB88-vdW": -0.25, "RPBE": -0.18}, "in_rev-vdW-DF2": {"copies_by_their_bonds": {"H to 1 Al and 2 Ni": 4}, "bonds_to_the_slab_Å": {"H–Al": "2.01", "H–Ni": "1.69"}, "to_the_nearest_other_copy_Å": "4.50", "mean_bader_charge_e": -0.41, "work_function_eV": 4.7, "largest_move_of_a_slab_atom_Å": 0.1, "the_last_copy's_wavenumbers_cm-1": "458 1002 1086", "structure_Å": "H 1.08 4.53 0.83; H 4.41 9.23 0.83; H 5.57 4.88 0.83; H 2.24 0.18 0.83"}}, {"copies": 6, "per_nm²": 6.4, "each_further_copy_eV": {"rev-vdW-DF2": -0.18, "r²SCAN+rVV10": -0.3, "optB88-vdW": -0.13, "RPBE": -0.07, "range": "0.23 eV, 135% of their mean size (0.17 eV without RPBE)", "signs": "agree"}, "mean_of_all_copies_eV": {"rev-vdW-DF2": -0.26, "r²SCAN+rVV10": -0.4, "optB88-vdW": -0.21, "RPBE": -0.14}, "in_rev-vdW-DF2": {"copies_by_their_bonds": {"H to 1 Al and 2 Ni": 6}, "bonds_to_the_slab_Å": {"H–Al": "1.99 to 2.00", "H–Ni": "1.70 to 1.72"}, "to_the_nearest_other_copy_Å": "2.83", "mean_bader_charge_e": -0.42, "work_function_eV": 4.58, "largest_move_of_a_slab_atom_Å": 0.16, "the_last_copy's_wavenumbers_cm-1": "454 946 1021", "structure_Å": "H 6.17 4.52 0.85; H 1.18 4.52 0.85; H 4.37 9.20 0.86; H 2.76 6.87 0.84; H -0.62 9.20 0.86; H -2.23 6.87 0.84"}}, {"copies": 8, "per_nm²": 8.5, "each_further_copy_eV": {"rev-vdW-DF2": -0.16, "r²SCAN+rVV10": -0.28, "optB88-vdW": -0.11, "RPBE": -0.06, "range": "0.22 eV, 144% of their mean size (0.17 eV without RPBE)", "signs": "agree"}, "mean_of_all_copies_eV": {"rev-vdW-DF2": -0.24, "r²SCAN+rVV10": -0.37, "optB88-vdW": -0.18, "RPBE": -0.12}, "in_rev-vdW-DF2": {"copies_by_their_bonds": {"H to 1 Al and 2 Ni": 8}, "bonds_to_the_slab_Å": {"H–Al": "1.97 to 2.00", "H–Ni": "1.73"}, "to_the_nearest_other_copy_Å": "2.88 to 2.93", "mean_bader_charge_e": -0.43, "work_function_eV": 4.46, "largest_move_of_a_slab_atom_Å": 0.12, "the_last_copy's_wavenumbers_cm-1": "456 891 1006", "structure_Å": "H 2.74 6.88 0.86; H 4.38 2.20 0.86; H -2.72 7.22 0.86; H 5.59 4.86 0.86; H -1.06 9.57 0.86; H 1.07 4.53 0.85; H 9.40 2.18 0.86; H 4.41 9.23 0.86"}}, {"copies": 10, "per_nm²": 10.7, "each_further_copy_eV": {"rev-vdW-DF2": -0.06, "r²SCAN+rVV10": -0.11, "optB88-vdW": -0.09, "RPBE": 0.08, "range": "0.19 eV, of values near zero (0.05 eV without RPBE)", "signs": "differ, but only by RPBE's"}, "mean_of_all_copies_eV": {"rev-vdW-DF2": -0.2, "r²SCAN+rVV10": -0.32, "optB88-vdW": -0.17, "RPBE": -0.08}, "in_rev-vdW-DF2": {"copies_by_their_bonds": {"H to 1 Al and 2 Ni": 6, "H to 1 Al and 1 Ni": 4}, "bonds_to_the_slab_Å": {"H–Al": "1.80 to 1.99", "H–Ni": "1.61 to 1.72"}, "to_the_nearest_other_copy_Å": "2.45 to 2.72", "mean_bader_charge_e": -0.47, "work_function_eV": 4.58, "largest_move_of_a_slab_atom_Å": 0.31, "the_last_copy_is_bonded": "H to 1 Al and 2 Ni", "the_last_copy's_wavenumbers_cm-1": "692 939 1110", "structure_Å": "H -0.58 9.24 0.85; H 4.41 9.24 0.85; H 0.69 6.09 1.17; H 5.68 6.10 1.17; H 2.98 6.93 0.89; H -2.01 6.93 0.89; H 0.98 3.33 1.17; H 5.97 3.33 1.17; H 8.68 2.46 0.89; H 3.69 2.46 0.89"}}, {"copies": 12, "per_nm²": 12.8, "each_further_copy_eV": {"rev-vdW-DF2": -0.03, "r²SCAN+rVV10": -0.11, "optB88-vdW": -0.02, "RPBE": 0.1, "range": "0.21 eV, of values near zero (0.09 eV without RPBE)", "signs": "differ, but only by RPBE's"}, "mean_of_all_copies_eV": {"rev-vdW-DF2": -0.17, "r²SCAN+rVV10": -0.28, "optB88-vdW": -0.14, "RPBE": -0.05}, "in_rev-vdW-DF2": {"copies_by_their_bonds": {"H to 1 Al and 2 Ni": 6, "H to 1 Al and 1 Ni": 4, "H to 2 Al and 1 Ni": 2}, "bonds_to_the_slab_Å": {"H–Al": "1.76 to 1.99", "H–Ni": "1.58 to 1.70"}, "to_the_nearest_other_copy_Å": "2.26 to 2.55", "mean_bader_charge_e": -0.48, "work_function_eV": 4.63, "largest_move_of_a_slab_atom_Å": 0.54, "the_last_copy_is_bonded": "H to 1 Al and 2 Ni", "the_last_copy's_wavenumbers_cm-1": "549 1025 1154", "structure_Å": "H 5.50 2.52 1.21; H 6.54 4.64 0.92; H 7.77 6.87 0.87; H 2.78 6.87 0.87; H 2.64 -0.28 0.87; H -0.34 11.42 1.10; H 4.14 4.33 1.11; H 1.55 4.64 0.92; H 0.51 2.52 1.21; H -0.85 4.33 1.11; H 7.98 2.01 1.10; H 4.30 9.13 0.87"}}, {"copies": 14, "per_nm²": 14.9, "each_further_copy_eV": {"rev-vdW-DF2": 0.04, "r²SCAN+rVV10": -0.04, "optB88-vdW": 0.05, "RPBE": 0.16, "range": "0.20 eV, of values near zero (0.09 eV without RPBE)", "signs": "differ"}, "mean_of_all_copies_eV": {"rev-vdW-DF2": -0.14, "r²SCAN+rVV10": -0.25, "optB88-vdW": -0.11, "RPBE": -0.02}, "in_rev-vdW-DF2": {"copies_by_their_bonds": {"H to 1 Al and 2 Ni": 6, "H to 1 Al and 1 Ni": 4, "H to 2 Al and 1 Ni": 4}, "bonds_to_the_slab_Å": {"H–Al": "1.75 to 2.00", "H–Ni": "1.59 to 1.75"}, "to_the_nearest_other_copy_Å": "2.22 to 2.35", "mean_bader_charge_e": -0.51, "work_function_eV": 4.64, "largest_move_of_a_slab_atom_Å": 0.5, "the_last_copy_is_bonded": "H to 2 Al and 1 Ni", "the_last_copy's_wavenumbers_cm-1": "680 848 1374", "structure_Å": "H 5.47 5.10 0.89; H 7.14 0.40 0.89; H 0.89 3.50 1.11; H 2.55 -1.21 1.11; H 0.99 10.09 1.08; H 2.66 5.38 1.08; H -2.80 7.08 0.86; H -1.14 2.38 0.86; H 0.54 6.02 1.20; H 2.20 1.32 1.19; H 3.74 3.03 0.95; H 2.07 7.74 0.95; H 4.45 7.55 1.07; H 6.11 2.85 1.07"}}, {"copies": 16, "per_nm²": 17.0, "each_further_copy_eV": {"rev-vdW-DF2": 0.06, "r²SCAN+rVV10": -0.02, "optB88-vdW": 0.07, "RPBE": 0.18, "range": "0.20 eV, of values near zero (0.09 eV without RPBE)", "signs": "too near zero to tell"}, "mean_of_all_copies_eV": {"rev-vdW-DF2": -0.12, "r²SCAN+rVV10": -0.22, "optB88-vdW": -0.09, "RPBE": 0.0}, "in_rev-vdW-DF2": {"copies_by_their_bonds": {"H to 1 Al and 2 Ni": 6, "H to 1 Al and 1 Ni": 6, "H to 2 Al and 1 Ni": 4}, "bonds_to_the_slab_Å": {"H–Al": "1.76 to 1.99", "H–Ni": "1.58 to 1.74"}, "to_the_nearest_other_copy_Å": "2.23 to 2.36", "mean_bader_charge_e": -0.52, "work_function_eV": 4.65, "largest_move_of_a_slab_atom_Å": 0.5, "the_last_copy_is_bonded": "H to 1 Al and 1 Ni", "the_last_copy's_wavenumbers_cm-1": "623 814 1373", "structure_Å": "H 5.38 5.10 0.93; H 7.05 0.40 0.93; H 0.88 3.50 1.08; H -0.79 8.20 1.08; H 4.31 0.68 1.09; H 2.65 5.39 1.09; H 7.13 7.27 0.86; H 8.79 2.57 0.86; H 0.52 6.02 1.21; H 2.18 1.32 1.21; H 3.73 3.03 0.95; H 2.06 7.73 0.95; H 4.41 7.55 1.04; H 6.07 2.85 1.04; H 6.14 9.82 1.10; H 7.80 5.11 1.10"}}, {"copies": 20, "per_nm²": 21.3, "mean_of_all_copies_eV": {"rev-vdW-DF2": 0.01, "r²SCAN+rVV10": -0.08, "optB88-vdW": 0.04, "RPBE": 0.14}, "in_rev-vdW-DF2": {"copies_by_their_bonds": {"H to 1 Al and 2 Ni": 9, "H to 1 Al and 1 Ni": 9, "H to 2 Al and 1 Ni": 2}, "bonds_to_the_slab_Å": {"H–Al": "1.75 to 2.01", "H–Ni": "1.52 to 1.78"}, "to_the_nearest_other_copy_Å": "1.80 to 2.47", "copies_under_a_slab_atom": 3, "mean_bader_charge_e": -0.51, "work_function_eV": 4.57, "largest_move_of_a_slab_atom_Å": 0.86, "the_last_copy_is_bonded": "H to 1 Al and 2 Ni", "the_last_copy's_wavenumbers_cm-1": "790 1039 1216", "structure_Å": "H 6.94 0.44 0.95; H -0.70 7.98 1.09; H 2.65 1.69 -0.95; H 6.14 2.89 1.19; H -2.15 9.04 1.13; H 0.49 6.02 1.23; H 4.14 4.26 -0.87; H 4.36 7.61 1.03; H 0.68 3.54 1.18; H 5.31 5.21 1.07; H 2.60 5.41 1.16; H 9.20 0.45 1.16; H 5.74 6.41 -0.94; H 8.71 2.59 0.88; H 6.97 7.26 0.95; H 7.87 5.19 1.21; H 2.02 7.75 0.99; H 2.10 1.50 1.37; H 4.20 0.60 1.22; H 3.68 3.22 1.15"}}, {"copies": 22, "per_nm²": 23.4, "mean_of_all_copies_eV": {"rev-vdW-DF2": 0.06, "r²SCAN+rVV10": -0.02, "optB88-vdW": 0.08, "RPBE": 0.19}, "in_rev-vdW-DF2": {"copies_by_their_bonds": {"H to 1 Al and 2 Ni": 8, "H to 1 Al and 1 Ni": 8, "H to 2 Al and 1 Ni": 3, "H to 2 Ni": 2, "H to 1 Al": 1}, "bonds_to_the_slab_Å": {"H–Al": "1.58 to 2.02", "H–Ni": "1.52 to 1.78"}, "to_the_nearest_other_copy_Å": "1.82 to 2.61", "copies_under_a_slab_atom": 5, "mean_bader_charge_e": -0.52, "work_function_eV": 4.74, "largest_move_of_a_slab_atom_Å": 1.61, "the_last_copy_is_bonded": "H to 1 Al", "the_last_copy's_wavenumbers_cm-1": "507 512 1857", "structure_Å": "H 2.02 7.73 1.06; H 6.95 0.45 0.96; H 4.21 0.55 1.28; H 4.45 7.81 1.13; H 2.60 1.76 -0.94; H -0.73 7.90 1.09; H 6.04 2.93 1.15; H 9.20 0.44 1.11; H 2.40 5.26 1.22; H 0.48 5.92 1.26; H 5.51 6.39 -0.85; H 2.16 1.42 1.36; H 8.67 2.61 0.94; H 3.66 3.12 1.12; H 4.04 4.58 -0.74; H -2.18 8.99 1.18; H 5.27 5.22 1.00; H 6.94 7.24 0.91; H -0.77 4.34 -0.86; H 0.87 3.47 1.19; H 7.82 5.09 1.08; H 3.92 6.22 3.13"}}], "denser_layers": "The search stopped at our limit of 24 copies a nm². The last rows may lie past any real saturation.", "whether_the_methods_agree_on_further_copies": {"margin_eV": 0.05, "on_each_member's_sign": {"agree": 4, "disagree": 2, "too_close_to_tell": 2}, "on_each_pair's_order": {"agree": 22, "disagree": 0, "too_close_to_tell": 6}}, "doubts": ["Some of these results are doubtful; see the notes after them."], "notes_on_the_results": {"doubts": ["With 20, 22 in the cell, atoms of the slab move by up to 1.6 Å, which the listed structures don't show. So those energies include a lifting of atoms or a rebuilding of the face, which wasn't searched for itself. They can lie several eV a cell above the lowest, so no further copy's energy is listed between such a row and the next."]}, "run_times": ["a search for a fragment's layers with the learned potential PET-MAD (86 atoms): 990 s on 16 vCPUs (AMD EPYC).", "anneals by molecular dynamics, and relaxations with a learned potential, and not DFT, 10 runs (65 to 86 atoms): 100 to 185 s each on one shared H100.", "relaxations with a learned potential, and not DFT, 10 runs (65 to 86 atoms): 1 to 2 s each on one shared H100.", "rev-vdW-DF2 relaxation of a slab in our DFT code, 40 runs (64 to 86 atoms): 20 to 48 s each on 16 vCPUs (AMD EPYC).", "rev-vdW-DF2 single point on a slab in our DFT code, with a search for lower electronic states, 12 runs (64 to 86 atoms): 11 to 199 s each on 16 vCPUs (AMD EPYC).", "r²SCAN+rVV10 single point on a slab in our DFT code, with a search for lower electronic states, 11 runs (64 to 86 atoms): 59 to 75 s each on 16 vCPUs (AMD EPYC).", "optB88-vdW single point on a slab in our DFT code, with a search for lower electronic states, 11 runs (64 to 86 atoms): 18 to 31 s each on 16 vCPUs (AMD EPYC).", "RPBE single point on a slab in our DFT code, with a search for lower electronic states, 11 runs (64 to 86 atoms): 17 to 25 s each on 16 vCPUs (AMD EPYC).", "rev-vdW-DF2 force constants of an adsorbate by finite differences in our DFT code, 10 runs (65 to 86 atoms): 36 to 45 s each on 16 vCPUs (AMD EPYC)."]}